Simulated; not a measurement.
{"formula": "Zr8C3N2", "space_group": "C2/m", "property": "core-level shift in X-ray photoemission", "of": {"line": "Zr 3d", "reference": "zirconium, in space group 194"}, "method": {"name": "r²SCAN without spin–orbit coupling, with a core electron lifted to the Fermi level on one atom in a supercell of 52 atoms, and the valence electrons relaxed (ΔSCF). Our own script subtracts the reference crystal's result", "program": "VASP 6.6.1", "known_error": "In our tests on 43 lines of metals it missed the measured shifts by 0.3 eV on average, and Pd's and Pt's in intermetallics were about 0.6 too high."}, "notes": ["The sites of Zr are numbered as the structure lists them, and a value without a site is the mean over its atoms.", "A positive shift is a higher binding energy than the reference's. The initial-state part is from the level's depth in the ground state, and the screening part is positive where the hole is screened less well than in the reference. Satellites, vibrations and surfaces are left out.", "The level's depth is from the crystal's own cell, and the screening part from two runs of the supercell with the same settings, with the hole and without. There the hole's atom is a species of its own, and the others may have softer PAW files.", "The reference was calculated at its measured structure."], "values": {"binding_energy_from_the_fermi_level_eV": 178.98, "binding_energy_shift_eV": 0.18, "initial_state_part_eV": -0.11, "screening_part_eV": 0.28, "binding_energy_from_the_fermi_level_by_site_eV": {"Zr1": 178.87, "Zr2": 178.92, "Zr3": 179.06}, "binding_energy_shift_by_site_eV": {"Zr1": 0.07, "Zr2": 0.12, "Zr3": 0.26}, "initial_state_part_by_site_eV": {"Zr1": -0.27, "Zr2": -0.08, "Zr3": -0.04}, "screening_part_by_site_eV": {"Zr1": 0.35, "Zr2": 0.2, "Zr3": 0.29}, "counted_from": "the Fermi level", "reference_counted_from": "the Fermi level"}, "structure": {"cell": {"a": 11.428, "b": 6.597, "c": 5.742, "beta": 109.82}, "sites": [["Zr", "4i", 0.1203, 0, 0.7411], ["Zr", "4i", 0.3761, 0, 0.2734], ["Zr", "8j", 0.1249, 0.2419, 0.2638], ["C", "2a", 0, 0, 0], ["C", "4h", 0, 0.2507, 0.5], ["N", "4i", 0.2501, 0, 0.5012]], "relaxed_in": "r²SCAN", "starting_structure": "a calculated one from the Alexandria database"}, "ground_state": {"method": "r²SCAN", "program": "our DFT code", "energy_above_hull_meV_per_atom": 27, "magnetic_order": "none"}, "run_times": {"this_property": ["VASP, r²SCAN ground state with its core levels, 2 runs: 45 s (2 atoms, 5,733 k-points) and 4.7 min (13 atoms, 448 k-points) on 16 vCPUs.", "VASP, r²SCAN ΔSCF core-level binding energy from a ground state and a core-hole run, 4 runs: from 9.2 min (36 atoms, 48 k-points) to 18 min (52 atoms, 32 k-points) on 16 vCPUs, summing to 46 min.", "Together these used 14 vCPU-hours.", "Its runs, timed or not, include those on its reference."]}}